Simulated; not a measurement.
{"formula": "Li6Zr6HCl18", "space_group": "P1", "property": "surface energy and band edges", "of": {"face": "(0 1 0)", "terminations": ["Cl, with Li at 0.60 Å and Li at 1.15 Å beneath it as cut", "Cl, with Cl at 0.42 Å, Cl at 1.21 Å, Zr at 1.50 Å, Cl at 1.77 Å, Cl at 2.04 Å, Zr at 2.23 Å and ZrCl at 2.53 Å beneath it as cut"]}, "method": {"name": "r²SCAN on a slab", "program": "dft"}, "notes": ["The cut isn't flat, but goes round some atoms.", "The cut breaks 9.7 Li–Cl (2.50 to 2.81 Å) and 2.4 Zr–Cl (2.72 to 2.73 Å) bonds per nm², for the two new faces together.", "The slab's two sides differ, so its energy and stress are their means, and any pair of numbers is in the order of the terminations.", "The slab is bare and stoichiometric. A learned potential (PET-OMat) chose its cut.", "The remaining notes are on the crystal's structure and ground state.", "r²SCAN can choose the wrong magnetic order, or give one to a crystal that really has none."], "caution": "Some of these results are doubtful; see the notes after them.", "structure": {"cell": {"a": 8.899, "b": 9.686, "c": 9.702, "alpha": 110.86, "beta": 107.85, "gamma": 107.77}, "sites": [["Li", "1a", 0, 0, 0], ["Li", "1a", 0.0671, 0.5179, 0.693], ["Li", "1a", 0.2531, 0.372, 0.4439], ["Li", "1a", 0.3321, 0.8987, 0.1466], ["Li", "1a", 0.4472, 0.822, 0.5247], ["Li", "1a", 0.8816, 0.0698, 0.626], ["Zr", "1a", 0.4097, 0.3533, 0.8415], ["Zr", "1a", 0.504, 0.3111, 0.1606], ["Zr", "1a", 0.641, 0.6765, 0.2137], ["Zr", "1a", 0.688, 0.2208, 0.9347], ["Zr", "1a", 0.8284, 0.5843, 0.9829], ["Zr", "1a", 0.9142, 0.5366, 0.2982], ["H", "1a", 0.6702, 0.4378, 0.0778], ["Cl", "1a", 0.0349, 0.7494, 0.8838], ["Cl", "1a", 0.1045, 0.2546, 0.5785], ["Cl", "1a", 0.136, 0.7068, 0.2302], ["Cl", "1a", 0.1928, 0.1841, 0.9122], ["Cl", "1a", 0.2226, 0.635, 0.5644], ["Cl", "1a", 0.2945, 0.1443, 0.2615], ["Cl", "1a", 0.3541, 0.6056, 0.9695], ["Cl", "1a", 0.4063, 0.0852, 0.6575], ["Cl", "1a", 0.4552, 0.5494, 0.3347], ["Cl", "1a", 0.5064, 0.0332, 0.0178], ["Cl", "1a", 0.5617, 0.5028, 0.7143], ["Cl", "1a", 0.5986, 0.9395, 0.3773], ["Cl", "1a", 0.7314, 0.9541, 0.7703], ["Cl", "1a", 0.7666, 0.3929, 0.4319], ["Cl", "1a", 0.8192, 0.8592, 0.1245], ["Cl", "1a", 0.8765, 0.3454, 0.8122], ["Cl", "1a", 0.9206, 0.8065, 0.4879], ["Cl", "1a", 0.9765, 0.2883, 0.1739]], "relaxed_in": "r²SCAN", "starting_structure": "a calculated one from the Materials Project", "slab": {"atoms": 93, "thickness_A": 24.0, "surface_cell": {"a": 8.9, "b": 9.7, "gamma": 107.9}}}, "values": {"mean_surface_energy_J_per_m2": null, "ionisation_energy_eV": null, "electron_affinity_eV": null}, "ground_state": {"method": "r²SCAN", "program": "dft", "energy_above_hull_meV_per_atom": 8, "magnetic_order": "ferromagnetic", "kind_of_order_is_decided_in_this_method": false}, "notes_on_the_results": {"notes": ["As cut, the slab has an electric field inside, from a polar cut or from charge that passes between its sides, and it wasn't relaxed. Another termination of this face needn't have one. Such a field tilts a slab's levels, and makes its energy depend on its thickness. So its figures are unreliable, and none is given as a value.", "The remaining notes are on the crystal's structure and ground state.", "The crystal's relaxation began in space group R-3 with 31 atoms in the primitive cell, and didn't keep that symmetry.", "In r²SCAN, a gap as narrow as this crystal's is often half the real one, or less."], "on_the_method": {"known_error": "None applies, since it gives no value."}}, "run_times": {"this_property": ["The learned potential PET-OMat, first guess at the structure, which DFT may not use (31 atoms): 10 s on 4 vCPUs (AMD EPYC).", "The learned potential PET-OMat, screening and relaxations of candidate slabs, 8 runs: from 11 s (at most 96 atoms) to 6.7 min (at most 200 atoms, 12 faces) on 16 vCPUs (AMD EPYC), summing to 21 min.", "r²SCAN single point, 25 runs (spin-polarised): from 51 s (31 atoms, 52 k-points) to 15 min (124 atoms, 12 k-points, cell with vacuum) on 16 vCPUs, summing to 2.6 h.", "r²SCAN single point, 5 runs (186 atoms, 12 k-points, spin-polarised, cell with vacuum): 14 to 31 min each on 32 vCPUs (Intel Xeon), summing to 1.8 h.", "r²SCAN relaxation in a fixed cell, 6 runs (124 atoms, 4 k-points, spin-polarised, cell with vacuum): from 11 min (12 steps) to 22 min (13 steps) on 16 vCPUs (AMD EPYC), summing to 96 min.", "r²SCAN relaxation in a fixed cell, 7 runs (spin-polarised, cell with vacuum): from 11 min (186 atoms, 4 k-points, 8 steps) to 18 min (186 atoms, 6 k-points, 8 steps) on 32 vCPUs, summing to 97 min.", "r²SCAN single point with band energies (186 atoms, 12 k-points, bands at 10 k-points, spin-polarised, cell with vacuum): 29 min on 32 vCPUs (Intel Xeon).", "r²SCAN single point with band energies, 7 runs (spin-polarised): from 28 s (31 atoms, 18 k-points, bands at 1 k-point) to 18 min (186 atoms, 4 k-points, bands at 10 k-points, cell with vacuum) on 16 vCPUs (AMD EPYC), summing to 83 min.", "HSE06 single point with band energies (31 atoms, 18 k-points, bands at 3 k-points, spin-polarised): 1.8 min on 32 vCPUs (AMD EPYC).", "Together these used 219 vCPU-hours.", "These runs were for 8 cuts of its faces together."]}}